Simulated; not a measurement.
{"formula": "AgGeTe4", "space_group": "P2_1/m", "property": "plasma frequency and Fermi velocity", "method": {"name": "r²SCAN+rVV10", "program": "The DFT code and BoltzTraP2 26.3.1", "known_error": "In our tests on 28 metals, its plasma frequencies missed the measured ones by 13% in the median and were mostly too high, most of all in the magnets Fe and FeSn, at 1.7 and 2.6 times the measured."}, "notes": ["BoltzTraP2 interpolated the bands from 3324 irreducible k-points. The sums over the Fermi surface are at 300 K, without spin–orbit coupling. The plasma frequency is Drude's, unscreened. All electrons are taken to have one mean free path λ, which isn't calculated. Correlations that make electrons heavier are left out."], "structure": {"cell": {"a": 4.497, "b": 7.817, "c": 10.193, "beta": 92.83}, "sites": [["Ag", "2a", 0, 0, 0], ["Ge", "2e", 0.1744, 0.25, 0.3697], ["Te", "2e", 0.54, 0.25, 0.0467], ["Te", "2e", 0.8252, 0.25, 0.5834], ["Te", "4f", 0.1768, 0.5017, 0.7436]], "relaxed_in": "r²SCAN+rVV10", "starting_structure": "a calculated one from the Alexandria database"}, "values": {"plasma_frequency_eV": 2.11, "rms_fermi_velocity_1e5_m_per_s": 3.32, "resistivity_times_mean_free_path_1e-16_ohm_m2": 40.4, "lowest_plasma_frequency_eV": 1.48, "highest_plasma_frequency_eV": 2.39, "resistivity_times_mean_free_path_along_best_axis_1e-16_ohm_m2": 31.8, "resistivity_times_mean_free_path_along_worst_axis_1e-16_ohm_m2": 76.9}, "ground_state": {"method": "r²SCAN+rVV10", "program": "dft", "energy_above_hull_meV_per_atom": 85, "magnetic_order": "none"}, "notes_on_the_results": {"notes": ["The plasma frequency is 2.39 eV along b, 2.33 at 8° from the normal to the ab plane and 1.48 at 8° from a, with a root mean square of 2.11. On their own k-mesh, these sums have 0.46 states per eV and atom at the Fermi level.", "The resistivity times λ is 31.8 × 10⁻¹⁶ Ω m² at 12° from the normal to the ab plane, 33.6 along b and 76.9 at 12° from a, with a harmonic mean of 40.4."]}, "run_times": {"this_property": ["r²SCAN+rVV10 single point with band energies, 11 runs (12 atoms, 126 k-points): from 23 s (bands at 320 k-points) to 1.7 min (bands at 1,108 k-points) on 16 vCPUs (Intel Xeon), summing to 9.2 min.", "BoltzTraP2, band interpolation and Boltzmann transport, 4 runs (12 atoms): from 2 s (4 bands, 65 irreducible k-points) to 6 s (4 bands, 1,235 irreducible k-points) on 4 vCPUs (AMD EPYC), summing to 13 s.", "BoltzTraP2, band interpolation and Boltzmann transport (12 atoms, 4 bands, 3,324 irreducible k-points): 23 s on 32 vCPUs (AMD EPYC).", "Together these used 2.7 vCPU-hours."]}}